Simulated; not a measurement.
{"formula": "GdBe13", "space_group": "Fm-3c", "property": "magnetic moments under pressure", "method": {"name": "r²SCAN, from cells of slightly less and more volume with the shape and atoms relaxed, at 0 K", "program": "dft", "known_error": "In our tests of r²SCAN on three strongly magnetic metals, the net moment's fall with pressure was within 12% of the measured one in two of them, but three times too small in YFe₂, and in 29 crystals whose d ln m/d ln V was 1 or more, another meta-GGA found no magnetic order in half, and typically differed by a factor of two in the rest."}, "notes": ["The remaining notes are on the crystal's structure and ground state.", "r²SCAN can choose the wrong magnetic order in a metal."], "values": {"log_moment_slope_with_log_volume": 0.05, "hydrostatic_bulk_modulus_GPa": 112}, "structure": {"cell": {"a": 10.217}, "sites": [["Gd", "8a", 0.25, 0.25, 0.25], ["Be", "8b", 0, 0, 0], ["Be", "96i", 0, 0.1136, 0.1763]], "relaxed_in": "r²SCAN", "starting_structure": "a calculated one from the Materials Project"}, "ground_state": {"method": "r²SCAN", "program": "dft", "energy_above_hull_meV_per_atom": 0, "magnetic_order": "antiferromagnetic"}, "notes_on_the_results": {"notes": ["With 2% less and more volume (steps of 0.02 in ln V), and the shape and atoms relaxed, in the same magnetic order, the pressure changes by +2.32 and −2.16 GPa, which is a bulk modulus of 112 GPa.", "The integral of the spin density's size, which is 0.54 μB per atom, changes by −0.10% when squeezed and by +0.10% when stretched, so d ln m/d ln V is 0.05."]}, "run_times": {"this_property": ["r²SCAN relaxation in a fixed cell, 5 runs (56 atoms, 245 k-points, spin-polarised): from 29 s (1 step) to 70 s (3 steps) on 16 vCPUs (AMD EPYC), summing to 4.2 min."]}}